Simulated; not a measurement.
{"formula": "C4H18Cl4CoN8O4", "space_group": "P2_1/c", "property": "electric field gradients and quadrupole couplings", "method": {"name": "r²SCAN+rVV10", "program": "dft", "known_error": "In our tests on 74 crystals, none a known magnet or with a U, 83 quadrupole couplings lay typically 10% from the measured ones, but small ones can be far off, and in four salts with nearly degenerate d orbitals Fe's Mössbauer splittings were mostly 1.6 to 3 times too large."}, "notes": ["The gradients are for atoms at rest. Vzz is the tensor's principal value of largest size. A coupling is the size of eQVzz/h, for the isotope's tabulated quadrupole moment Q (Stone, IAEA, INDC(NDS)-0833, 2021). A site's number counts its element's sites in the structure's order.", "The gradients are those of the magnetic state, whose order, uneven filling of the orbitals or slight distortion can give a site a gradient or an asymmetry that the structure's symmetry forbids. Where it makes a site's atoms differ, the largest is given. An NQR line leaves out the hyperfine field of that order, which would split it.", "Our tests had no ²H, and no ¹⁴N in a molecule. Where water or a CH₃, NH₃ or NH₄ group turns, a measured coupling is an average, and can be far smaller.", "The remaining notes are on the crystal's structure and ground state.", "Without a U, the gap in r²SCAN+rVV10 of a compound with moments on an open d shell can be several times too narrow.", "r²SCAN+rVV10 can choose the wrong magnetic order, or give one to a crystal that really has none."], "caution": "Some of these results are doubtful; see the notes after them.", "structure": {"cell": {"a": 6.23, "b": 11.231, "c": 11.663, "beta": 108.93}, "sites": [["Co", "2a", 0, 0, 0], ["C", "4e", 0.2227, 0.1262, 0.6507], ["C", "4e", 0.2453, 0.5897, 0.1258], ["O", "4e", 0.2072, 0.132, 0.9687], ["O", "4e", 0.2548, 0.1515, 0.5536], ["N", "4e", 0.2008, 0.2057, 0.7304], ["N", "4e", 0.2037, 0.0087, 0.683], ["N", "4e", 0.2327, 0.6938, 0.1764], ["N", "4e", 0.2924, 0.5817, 0.0236], ["H", "4e", 0.1447, 0.5062, 0.2537], ["H", "4e", 0.1835, 0.1801, 0.8108], ["H", "4e", 0.2081, 0.2058, 0.2131], ["H", "4e", 0.2272, 0.6961, 0.2626], ["H", "4e", 0.2123, 0.2132, 1.0045], ["H", "4e", 0.2615, 0.7298, 0.6375], ["H", "4e", 0.2891, 0.5006, 0.9852], ["H", "4e", 0.3198, 0.6574, 0.9831], ["H", "4e", 0.3664, 0.1071, 0.9963], ["Cl", "4e", 0.2214, 0.5037, 0.7139], ["Cl", "4e", 0.2723, 0.6374, 0.4545]], "relaxed_in": "r²SCAN+rVV10", "starting_structure": "a measured one from the Crystallography Open Database"}, "values": {"sites": {"Co": {"Vzz_1e21_V_per_m2": -20.1, "asymmetry": 0.09, "isotope": "59Co", "quadrupole_coupling_size_MHz": 204, "highest_NQR_line_MHz": 43.8}, "C1": {"Vzz_1e21_V_per_m2": 2.46, "asymmetry": 0.69}, "C2": {"Vzz_1e21_V_per_m2": 2.51, "asymmetry": 0.46}, "O1": {"Vzz_1e21_V_per_m2": -11.5, "asymmetry": 0.76, "isotope": "17O", "quadrupole_coupling_size_MHz": 7.1, "highest_NQR_line_MHz": 1.95}, "O2": {"Vzz_1e21_V_per_m2": -11.8, "asymmetry": 0.95, "isotope": "17O", "quadrupole_coupling_size_MHz": 7.28, "highest_NQR_line_MHz": 1.94}, "N1": {"Vzz_1e21_V_per_m2": -7.11, "asymmetry": 0.38, "isotope": "14N", "quadrupole_coupling_size_MHz": 3.51, "highest_NQR_line_MHz": 2.97}, "N2": {"Vzz_1e21_V_per_m2": -8.67, "asymmetry": 0.34, "isotope": "14N", "quadrupole_coupling_size_MHz": 4.28, "highest_NQR_line_MHz": 3.58}, "N3": {"Vzz_1e21_V_per_m2": -7.59, "asymmetry": 0.41, "isotope": "14N", "quadrupole_coupling_size_MHz": 3.75, "highest_NQR_line_MHz": 3.2}, "N4": {"Vzz_1e21_V_per_m2": -7.25, "asymmetry": 0.46, "isotope": "14N", "quadrupole_coupling_size_MHz": 3.58, "highest_NQR_line_MHz": 3.1}, "H1": {"Vzz_1e21_V_per_m2": 3.17, "asymmetry": 0.26, "isotope": "2H", "quadrupole_coupling_size_MHz": 0.219, "highest_NQR_line_MHz": 0.178}, "H2": {"Vzz_1e21_V_per_m2": 3.08, "asymmetry": 0.21, "isotope": "2H", "quadrupole_coupling_size_MHz": 0.213, "highest_NQR_line_MHz": 0.171}, "H3": {"Vzz_1e21_V_per_m2": 3.27, "asymmetry": 0.18, "isotope": "2H", "quadrupole_coupling_size_MHz": 0.226, "highest_NQR_line_MHz": 0.18}, "H4": {"Vzz_1e21_V_per_m2": 3.27, "asymmetry": 0.2, "isotope": "2H", "quadrupole_coupling_size_MHz": 0.226, "highest_NQR_line_MHz": 0.18}, "H5": {"Vzz_1e21_V_per_m2": 2.73, "asymmetry": 0.1, "isotope": "2H", "quadrupole_coupling_size_MHz": 0.188, "highest_NQR_line_MHz": 0.146}, "H6": {"Vzz_1e21_V_per_m2": 3.38, "asymmetry": 0.16, "isotope": "2H", "quadrupole_coupling_size_MHz": 0.233, "highest_NQR_line_MHz": 0.185}, "H7": {"Vzz_1e21_V_per_m2": 3.4, "asymmetry": 0.15, "isotope": "2H", "quadrupole_coupling_size_MHz": 0.235, "highest_NQR_line_MHz": 0.185}, "H8": {"Vzz_1e21_V_per_m2": 3.4, "asymmetry": 0.17, "isotope": "2H", "quadrupole_coupling_size_MHz": 0.235, "highest_NQR_line_MHz": 0.186}, "H9": {"Vzz_1e21_V_per_m2": 3.56, "asymmetry": 0.1, "isotope": "2H", "quadrupole_coupling_size_MHz": 0.246, "highest_NQR_line_MHz": 0.191}, "Cl1": {"Vzz_1e21_V_per_m2": 6.67, "asymmetry": 0.35, "Vzz_axis": "towards a neighbouring Co", "isotope": "35Cl", "quadrupole_coupling_size_MHz": 13.2, "highest_NQR_line_MHz": 6.72}, "Cl2": {"Vzz_1e21_V_per_m2": 5.15, "asymmetry": 0.12, "Vzz_axis": "at 51° to the line to its nearest atom, an H", "isotope": "35Cl", "quadrupole_coupling_size_MHz": 10.2, "highest_NQR_line_MHz": 5.1}}}, "ground_state": {"method": "r²SCAN+rVV10", "program": "dft", "energy_above_hull_meV_per_atom": 44, "magnetic_order": "antiferromagnetic"}, "notes_on_the_results": {"notes": ["By Löwdin's projections, Cl1's p orbital along the axis of Vzz holds 1.84 electrons, and the two across it 1.93 each on average; Cl2's p orbital along the axis of Vzz holds 1.84 electrons, and the two across it 1.91 each on average. These counts move charge from anions to cations, so they compare only between sites with like neighbours, and to about 0.03 electron. In our tests an imbalance of under 0.2 electron followed the gradient poorly.", "Where the asymmetry is near 1, Vzz's sign and axis say little."]}, "run_times": {"this_property": ["r²SCAN+rVV10 single point with electric field gradients (156 atoms, 36 k-points, spin-polarised): 11 min on 16 vCPUs (Intel Xeon).", "r²SCAN+rVV10 single point (156 atoms, 36 k-points, spin-polarised): 7.7 min on 16 vCPUs (Intel Xeon).", "Together these used 4.9 vCPU-hours."]}}